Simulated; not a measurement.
{"series": "decomposition of an adsorbed fragment, as the site changes (reaction: GeH₃* → GeH₂* + H*; crystal: Si; face: (001)-2×1; cover of the other sites: none; other atom's group: H)", "what_changes": "the site", "about": "These values are gathered from the members' own records, and the series may have further members that aren't given here. A pair of members is compared in the methods that have both. The methods disagree on it if two put it in opposite orders, each by more than any stated margin, and it's otherwise too close to tell if one is within that margin. Signs are counted likewise. A percentage is null where the mean size is within the margin. Agreement between methods doesn't show that they're right.", "quantities": [{"quantity": "the reaction energy, in eV", "methods_and_checks": ["Plane-wave PAW DFT on slabs in the DFT code, with no zero-point terms. A learned potential proposed the structures, r²SCAN+rVV10 converged them, and any other method is a single point on those. This sort of step missed our check against measurements. Against a barrier that we estimated from the measured lifetime of SiH₃ on Si(001) and an assumed prefactor, with zero-point terms added and the lowest of our mechanisms, r²SCAN+rVV10 was 0.34 eV too low (36% of its size). On the same structures the error was 0.34 eV (37%) in HSE06-D3(BJ), 0.53 eV (56%) in rev-vdW-DF2, 0.40 eV (43%) in RPBE. RPBE has no dispersion term, so can put a state that dispersion binds, as it does a large adsorbed molecule, far too high. The methods' agreement is therefore also counted without it."], "members": [{"member": "at neighbouring atoms of two dimers in one row (Si–GeH₃ and Si–H)", "note": "Its own record lists a doubt.", "r²SCAN+rVV10": -1.02, "HSE06-D3(BJ)": -0.96, "rev-vdW-DF2": -1.02, "RPBE": -0.95}, {"member": "at the two atoms of one dimer (Si–GeH₃ and Si–H)", "note": "Its own record lists a doubt.", "r²SCAN+rVV10": -1.05, "HSE06-D3(BJ)": -0.97, "rev-vdW-DF2": -0.94, "RPBE": -0.86}], "agreement": {"margin": 0.03, "all methods but RPBE": {"on_each_member's_sign": {"agree": 2, "disagree": 0}, "on_each_pair's_order": {"agree": 0, "disagree": 0, "too_close_to_tell": 1}}, "all methods": {"on_each_member's_sign": {"agree": 2, "disagree": 0}, "on_each_pair's_order": {"agree": 0, "disagree": 0, "too_close_to_tell": 1}}, "HSE06-D3(BJ) against r²SCAN+rVV10": {"on_each_member's_sign": {"agree": 2, "disagree": 0}, "on_each_pair's_order": {"agree": 0, "disagree": 0, "too_close_to_tell": 1}, "mean_difference": 0.07, "mean_absolute_difference_as_percent_of_the_mean_size": 6.8, "mean_absolute_difference_in_changes_between_members_as_percent_of_their_mean_size": 66.7}, "rev-vdW-DF2 against r²SCAN+rVV10": {"on_each_member's_sign": {"agree": 2, "disagree": 0}, "on_each_pair's_order": {"agree": 0, "disagree": 0, "too_close_to_tell": 1}, "mean_difference": 0.055, "mean_absolute_difference_as_percent_of_the_mean_size": 5.3, "mean_absolute_difference_in_changes_between_members_as_percent_of_their_mean_size": 366.7}, "RPBE against r²SCAN+rVV10": {"on_each_member's_sign": {"agree": 2, "disagree": 0}, "on_each_pair's_order": {"agree": 0, "disagree": 0, "too_close_to_tell": 1}, "mean_difference": 0.13, "mean_absolute_difference_as_percent_of_the_mean_size": 12.6, "mean_absolute_difference_in_changes_between_members_as_percent_of_their_mean_size": 400.0}}}]}